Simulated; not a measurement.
{"formula": "YPtZn2Al", "space_group": "Imm2", "property": "relaxed structure and formation energy", "method": {"name": "r²SCAN", "program": "dft", "known_error": "On alloys and other crystals with few anions or none in our tests, it missed measured formation enthalpies by 0.05 eV per atom and volumes by 1.5% on average. Its competing phases and elements may have used any of our builds. Put on one zero, their energies agreed within 0.13 meV per atom in nine of ten, but about one magnetic run in fifty ended in another state."}, "notes": ["A learned potential took the relaxation's first steps, and DFT finished it. No distortion of lower symmetry was looked for, except any that an order of spins or orbitals brings, so the crystal may be unstable against one.", "The values with spin–orbit coupling rest on a further run, with no atom moved. All the others leave it out.", "The hull is built from a list of measured and predicted phases of these elements, in the same method. Most of those were relaxed by a learned potential and then loosely by DFT, which in a few left the potential's cell as it was.", "In our tests the cohesive energies of 22 transition metals missed by 0.4 eV per atom on average, and a compound carries its elements' errors in proportion.", "The states at the Fermi level are averaged over about 0.1 eV.", "A label such as Zn1 counts that element's sites, in the structure's order.", "The formation energy is relative to hcp Y (ferromagnetic in r²SCAN, unlike the real metal; the moments lower that metal by about 40 meV per Y atom), fcc Pt, hcp Zn and fcc Al.", "Our list of phases has no other structure of this formula, so none was compared."], "values": {"formation_energy_eV_per_atom": -0.728, "energy_above_hull_meV_per_atom": 83, "cohesive_energy_eV_per_atom": 3.99, "band_gap_eV": 0.0, "states_at_fermi_level_per_eV_per_atom": 0.48, "unenhanced_sommerfeld_coefficient_mJ_per_K2_per_mol_of_atoms": 1.13, "density_g_per_cm3": 8.08, "volume_Å3_per_atom": 18.16, "magnetic_order": "none", "formation_energy_with_spin_orbit_eV_per_atom": -0.718, "band_gap_with_spin_orbit_eV": 0.0, "states_at_fermi_level_with_spin_orbit_per_eV_per_atom": 0.48, "dimensions_of_bonding": 3, "is_polar": true, "nearest_neighbours_Å": {"Pt–Al": 2.5, "Pt–Zn": 2.51, "Zn–Zn": 2.52, "Y–Pt": 3.08}, "neighbours": {"Y": "4 Pt at 3.08 Å, 8 Zn (4 at 3.10, 2 at 3.40 and 2 at 3.57 Å) and 4 Al (2 at 3.46 and 2 at 3.51 Å)", "Pt": "2 Al at 2.50 Å, 3 Zn (1 at 2.51 and 2 at 2.60 Å) and 4 Y at 3.08 Å", "Zn1": "1 Pt at 2.51 Å, 2 Zn at 2.52 Å, 2 Al at 2.62 Å and 4 Y at 3.10 Å", "Zn2": "2 Zn at 2.52 Å, 2 Pt at 2.60 Å, 4 Al at 2.82 Å and 4 Y (2 at 3.40 and 2 at 3.57 Å)", "Al": "2 Pt at 2.50 Å, 6 Zn (2 at 2.62 and 4 at 2.82 Å) and 4 Y (2 at 3.46 and 2 at 3.51 Å)"}, "shortest_distances_of_other_pairs_Å": {"Y–Y": 3.84, "Pt–Pt": 3.84, "Al–Al": 3.84}, "lowest_mixture_of_other_formulas": [{"formula": "Y2Zn17", "space_group": "R-3m", "share_of_atoms": 0.422, "formation_energy_eV_per_atom": -0.283, "structure_is_from": "the Materials Project"}, {"formula": "Y3Pt5Al6", "space_group": "Immm", "share_of_atoms": 0.311, "formation_energy_eV_per_atom": -1.199, "structure_is_from": "our own calculations"}, {"formula": "YPtAl", "space_group": "Pnma", "share_of_atoms": 0.2, "formation_energy_eV_per_atom": -1.241, "structure_is_from": "the Materials Project"}, {"formula": "YPtZn", "space_group": "Pnma", "share_of_atoms": 0.067, "formation_energy_eV_per_atom": -1.04, "structure_is_by_analogy": true}], "energy_above_that_mixture_meV_per_atom": 83}, "structure": {"cell": {"a": 3.841, "b": 4.14, "c": 11.423}, "sites": [["Y", "2a", 0, 0, 0], ["Pt", "2a", 0, 0, 0.3925], ["Zn", "2a", 0, 0, 0.6121], ["Zn", "2b", 0, 0.5, 0.2547], ["Al", "2b", 0, 0.5, 0.7522]], "relaxed_in": "r²SCAN", "before_relaxation": {"source": "a calculated one from the Alexandria database", "space_group": "Imm2", "cell": {"a": 3.732, "b": 4.219, "c": 11.774}, "sites": [["Y", "2a", 0, 0, 0], ["Pt", "2a", 0, 0, 0.3973], ["Zn", "2a", 0, 0, 0.6142], ["Zn", "2b", 0, 0.5, 0.2634], ["Al", "2b", 0, 0.5, 0.7511]]}}, "notes_on_the_results": {"notes": ["No lower state came from starting with parallel or opposed spins."]}, "run_times": {"relaxation_and_ground_state": ["The learned potential PET-MAD, first guess at the structure, which DFT may not use (5 atoms): 10 s on 4 vCPUs (AMD EPYC).", "r²SCAN single point, 10 runs: from 8 s (5 atoms, 392 k-points, light settings) to 26 s (10 atoms, 196 k-points, spin-polarised, light settings) on 4 vCPUs (AMD EPYC), summing to 2.1 min.", "r²SCAN single point, 3 runs (10 atoms, spin-polarised, light settings): from 11 s (200 k-points) to 15 s (240 k-points) on 16 vCPUs (AMD EPYC), summing to 41 s.", "r²SCAN relaxation (5 atoms, 400 k-points, 6 steps): 19 s on 4 vCPUs (AMD EPYC).", "r²SCAN relaxation (5 atoms, 972 k-points, 6 steps): 16 s on 16 vCPUs (AMD EPYC).", "r²SCAN single point with band energies (5 atoms, 480 k-points, bands at 363 k-points): 19 s on 4 vCPUs (AMD EPYC).", "r²SCAN single point with density of states (5 atoms, 243 k-points, 1,944-point k-mesh for the density of states): 15 s on 4 vCPUs (AMD EPYC).", "r²SCAN+SOC single point with density of states (5 atoms, 243 k-points, 1,944-point k-mesh for the density of states): 24 s on 16 vCPUs (AMD EPYC).", "Together these used 34 vCPU-minutes."]}}